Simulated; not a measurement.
{"formula": "La3Rh", "space_group": "Pnma", "property": "orbital make-up of the electronic states", "method": {"name": "r²SCAN, with Löwdin's projections of the states", "program": "our DFT code", "known_error": "In our tests on 61 crystals, our DFT code and VASP agreed within 0.05 eV on a centre and 1 point on a share nine times in ten, but another choice of orbitals often changes a share by 10 to 60% of itself, and typically moves a centre by 0.1 eV, or by 0.3 for an early metal's d and 0.7 for a metal's p."}, "notes": ["Our DFT code projects the states on free atoms' orbitals, made orthogonal by Löwdin's method, and our own script averages over energy, so counts and shares are approximate.", "A shell's centre is the mean energy of the middle 80% of its filled states, over all its element's atoms, and its marks are the means around their 10% and 90% points. Its count includes its share of the bonds, so a formally empty shell has one too.", "Energies are from the Fermi level, and states are counted down to −12 eV, or −17 for La 5d. A shell may have gaps between its marks, so its centre is a mean and needn't be a level. Weight in a distant band can pull a mark far out, and the centre too.", "Densities of states are of both spins, and are converged to about 5%, except beside narrow peaks and in dips. Those at the Fermi level are averaged over about 0.1 eV, so beside a steep edge they take in its tail.", "The rest of the states lies in shells that aren't named, such as most elements' outer s, or in no orbital, as between the atoms. Most metals' empty p shells aren't projected on, so their neighbours' counts and shares take in part of that weight.", "The d shell of La is wide enough to take in part of the neighbours' states, so its weight in the filled states and at the Fermi level can be too high.", "The f shell of La is empty in the free atom, so its count is mixed in from other states, and its weight in the filled states and at the Fermi level depends much on the projection."], "caution": "The crystal's structure or ground state is in some doubt; see the notes after the results.", "structure": {"cell": {"a": 7.35, "b": 10.294, "c": 6.702}, "sites": [["La", "4c", 0.0493, 0.25, 0.1445], ["La", "8d", 0.1598, 0.0686, 0.6716], ["Rh", "4c", 0.3718, 0.25, 0.9301]], "relaxed_in": "r²SCAN", "starting_structure": "a calculated one from the Alexandria database"}, "values": {"filled_shells": {"La 5d": {"electrons_per_atom": 2.2, "centre_eV": -1.42, "lower_mark_eV": -3.0, "upper_mark_eV": -0.2}, "La 4f": {"electrons_per_atom": 0.1, "centre_eV": -1.59, "lower_mark_eV": -2.9, "upper_mark_eV": -0.2}, "Rh 4d": {"electrons_per_atom": 8.3, "centre_eV": -2.67, "lower_mark_eV": -3.1, "upper_mark_eV": -2.0}}, "states_at_the_fermi_level_per_eV_per_atom": 1.0, "mean_states_per_eV_per_atom_in_ranges_from_the_fermi_level": {"−1.5 to 0 eV": 0.94, "−0.3 to 0 eV": 0.95, "0 to 0.3 eV": 1.08, "0 to 1.5 eV": 1.39}, "shares_at_the_fermi_level_percent": {"La 5d": 74, "La 4f": 7, "Rh 4d": 6, "the rest": 14}, "states_at_the_fermi_level_per_eV_per_atom_of_its_element": {"La 5d": 0.98, "La 4f": 0.09, "Rh 4d": 0.24}}, "ground_state": {"method": "r²SCAN", "program": "our DFT code", "energy_above_hull_meV_per_atom": 2, "magnetic_order": "ferromagnetic"}, "notes_on_the_results": {"notes": ["Within 1.5 eV of the Fermi level the density of states, per eV and atom and averaged over about 0.1 eV, is highest (1.84) at the upper end of that range. Within 1.5 eV of the Fermi level it is lowest (0.62) at the lower end of that range.", "The remaining notes are on the crystal's structure and ground state.", "DFT often gives a metal weak moments that the real one lacks, so this one's may not be real."]}, "run_times": {"this_property": ["Our DFT code, r²SCAN single point with density of states (16 atoms, 120 k-points, 630-point k-mesh for the density of states, spin-polarised): 2.9 min on 16 vCPUs (AMD EPYC)."]}}